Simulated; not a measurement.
{"formula": "ZrO2", "space_group": "P2_1/c", "property": "point defect", "of": {"defect": "Y on Zr's site"}, "method": {"name": "r²SCAN supercell at one k-point, searched from several starting structures in PBEsol, corrected for its size, and set against HSE06's band edges, with the energies of the states that are stable or nearly so from a larger supercell of 144 atoms", "program": "VASP 6.6.1, with our DFT code for the band edges and the permittivity, and pydefect 0.10.1 for the correction", "known_error": "Twenty-four acceptors' levels were 0.26 eV from measured ones on average, and mostly too deep; formation energies were 0.5 eV off for Schottky and Frenkel pairs, nearly all in halides, and a like calculation of neutral oxygen vacancies was 0.8 eV off; those tests had no larger supercell, with which 21 acceptors' error fell from 0.22 to 0.16 eV."}, "notes": ["Charges from +3 to −1 were calculated, in a supercell of 72 atoms whose images lie 9.6 Å apart. There, at one mean-value k-point, away from Γ, VASP relaxed 54 defect structures with PBEsol, and then, with r²SCAN, the best at each charge that the defect held. A relaxation stops, often at its first step in the second functional, once it is predicted to gain under 4 meV more in the first or 8 meV in the second, and that gain is counted. One that runs out of steps may have up to 50 meV left. The size correction (after Kumagai and Oba) uses a static permittivity of 17 to 23 by axis.", "This Y has no valence electron left to give once the defect's charge is −1, so at +1 the further holes are on the host's atoms. Only the nearest neighbours are listed, so longer bonds may be left out. HSE06 often makes so wide a gap too narrow, by a few tenths of an eV or, in the widest, by over 2 eV, so levels may lie further from one edge or both than is given, and one just inside the true gap may be missed. The edges' error also passes into the formation energies of charged states, and of those with a shallow or localised carrier.", "The remaining notes are on the crystal's structure and ground state.", "The gap in r²SCAN is typically 20 to 30% too narrow, by our tests."], "caution": "Some of these results are doubtful; see the notes after them.", "values": {"host_band_gap_eV": 5.21, "stable_charges": [-1], "further_charges_may_be_stable": true, "transition_levels": [], "formation_energy_with_fermi_level_at_valence_band_top_eV": {"-1": 2.71}, "formation_energy_with_fermi_level_in_mid_gap_eV": 0.11, "growth_for_these_energies": {"favours_the_defect": "most", "chemical_potentials_from_elements_at_0_K_eV": {"Y": -8.29, "Zr": -9.03}, "in_equilibrium_with": ["O₂ gas at 1000 K and 1 bar", "solid Y₂Zr₄O₁₁ from our own calculations"]}}, "structure": {"cell": {"a": 5.154, "b": 5.225, "c": 5.332, "beta": 99.41}, "sites": [["Zr", "4e", 0.2239, 0.0422, 0.2903], ["O", "4e", 0.0503, 0.7427, 0.5222], ["O", "4e", 0.4313, 0.1674, 0.6551]], "relaxed_in": "r²SCAN", "starting_structure": "a measured one from the Crystallography Open Database"}, "ground_state": {"method": "r²SCAN", "program": "our DFT code", "energy_above_hull_meV_per_atom": 0, "magnetic_order": "none"}, "notes_on_the_results": {"notes": ["Aligned by the mean electrostatic potential, HSE06's valence-band top lies 0.70 eV below r²SCAN's, and its conduction-band bottom 0.36 eV above r²SCAN's, whose gap is 4.15 eV with the supercell's settings. Unless it is said below, a deep level stays put while those edges move, so its depth changes by that edge's shift.", "With r²SCAN, VASP also relaxed the states that are stable or nearly so in a larger supercell, of 144 atoms whose images lie 12.5 Å apart, and corrected them likewise. That changed their energies by +0.07 eV at +1, −0.01 eV at 0 with the hole trapped and −0.02 eV at −1. The results include those changes, while the structures, the relaxation that follows a capture and any other state's energy are the first cell's. Counting from the valence-band top, the first cell alone gave (+1/−1) at 0.82 eV. Not all of that is settled.", "At a charge of −1, it has 7 O at 2.17 to 2.35 Å, where Zr had 7 O at 2.05 to 2.27 Å. At a charge of +1, it has 7 O at 2.17 to 2.35 Å, where Zr had 7 O at 2.05 to 2.27 Å, and one O atom has moved 1.0 Å off its site, and two O have formed a bond of 1.51 Å.", "The following capture's numbers are only for information, and aren't settled, since the energy of one of its two charges isn't. At a charge of 0 the defect can capture an electron from the conduction-band bottom, which frees 4.51 eV. The atoms then move, by 2.1 amu^½ Å in mass-weighted distance, and give 1.05 eV to phonons, so the emission peaks at 3.46 eV. Of that relaxation, 0.33 eV is the correction for the cell's size, mostly for the ions' polarisation beyond it. The motion and its forces are only those within the cell. By the forces that set off that motion, the phonons' mean energy is 53 meV, and so the Huang–Rhys factor is 20. That makes the band 0.55 eV wide at half its height in the cold, and 0.63 eV at 300 K. The two states' parabolas cross 2.9 eV up, which is the classical barrier to capture without light. Any error in HSE06's gap passes into these energies. This capture is at the level (0/−1), 0.70 eV above the valence-band top and 4.51 eV below the conduction-band bottom. That isn't among the levels above, since the state at a charge of 0 misses being stable by 0.08 eV where it comes nearest. In that state the hole traps itself. 67% of its orbital is on one O, with 15% in all on two more O nearby. The first O's 2 bonds to Zr, of 2.00 to 2.10 Å, lengthen by 0.12 Å, and its bond to Y, of 2.17 Å, lengthens by 0.08 Å.", "At a charge of +1, but for the move of the valence-band top to HSE06's, holes are bound hardly more deeply than in the perfect crystal, if at all, and may lie on the host. So that charge isn't counted. Whether a charge more positive than −1 is stable isn't known, since that turns on an energy that this method can't give.", "These numbers aren't settled, and are only for information. With the Fermi level at the valence-band top, the formation energy came out at 1.16 eV at a charge of +1 and 2.01 eV at 0. Counted from the valence-band top, the runs put the level (+1/−1) at 0.78 eV.", "O₂ is taken as no richer than at 1000 K and 1 bar, and all else is at 0 K. With the Fermi level less than 2.50 eV below the conduction-band bottom its energy is below zero, so it would form until it had pushed the Fermi level back.", "This defect has settled charges or levels only in r²SCAN, so no other functional confirms them. The defect wasn't calculated in DD-RSH-CAM.", "Across a series of dopants on Zr's site in this crystal, r²SCAN, HSE06 and DD-RSH-CAM mostly agree on the trend of the levels that all three give as values. Among 13 dopants, 30 pairs of those levels have the same charges and lie at least 5% of the gap apart in some functional, and all three put 29 of these pairs in the same order. That leaves out any level that one of them doesn't settle, on which they may agree less. On whether a dopant can turn positive, negative, both or neither anywhere in the gap, they agree for 10 of the 10 whose stable charges all three give."]}, "run_times": {"this_property": ["Our DFT code, r²SCAN single point (12 atoms, 72 k-points): 8 s on 4 vCPUs (AMD EPYC).", "Our DFT code, HSE06 single point with band energies (12 atoms, 40 k-points, bands at 5 k-points): 29 s on 16 vCPUs (AMD EPYC).", "Our DFT code, r²SCAN single point with band energies (12 atoms, 126 k-points, bands at 4 k-points): 7 s on 4 vCPUs (AMD EPYC).", "Our DFT code, r²SCAN DFPT Γ-point phonons, permittivity and Born charges with their ground state (12 atoms, 72 k-points, further k-points of its own for the field's response): 28 s on 16 vCPUs (Intel Xeon).", "pydefect, finite-size charge corrections, 66 runs: 2 to 4 s each on 4 vCPUs (AMD EPYC), summing to 3.1 min.", "Its runs, timed or not, include those on the perfect crystal, and any on an element, but not those behind its hull of competing phases."]}}